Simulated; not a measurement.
{"formula": "KCuThSeS2", "space_group": "Cmcm", "property": "electric field gradients and quadrupole couplings", "method": {"name": "r²SCAN+rVV10", "program": "dft", "known_error": "In our tests on 74 crystals, 83 quadrupole couplings of various elements lay typically 10% from the measured ones, and within 25% four times in five, though small ones can be far off."}, "notes": ["The gradients are for atoms at rest. Vzz is the tensor's principal value of largest size. A coupling is the size of eQVzz/h, for the isotope's tabulated quadrupole moment Q (Stone, IAEA, INDC(NDS)-0833, 2021).", "Spin–orbit coupling is left out, which can move the gradients at and beside Th. In our tests it moved some heavy elements' by next to nothing, and Bi's in Bi₂Se₃ by over half.", "We haven't compared a gradient at Th with measurement, so the known error doesn't cover it.", "The remaining notes are on the crystal's structure and ground state.", "r²SCAN+rVV10 puts Cu's and Ag's filled d levels too high, so such a compound's gap is typically 0.6 to 1.1 eV too narrow, and can close."], "caution": "Some of these results are doubtful; see the notes after them.", "values": {"sites": {"K": {"Vzz_1e21_V_per_m2": 0.6, "asymmetry": 0.01, "isotope": "39K", "quadrupole_coupling_size_MHz": 0.871, "highest_NQR_line_MHz": 0.435}, "Cu": {"Vzz_1e21_V_per_m2": -1.22, "asymmetry": 0.57, "Vzz_axis": "along c", "isotope": "63Cu", "quadrupole_coupling_size_MHz": 6.48, "highest_NQR_line_MHz": 3.41}, "Th": {"Vzz_1e21_V_per_m2": -18.0, "asymmetry": 0.77, "isotope": "229Th", "quadrupole_coupling_size_MHz": 1355, "highest_NQR_line_MHz": 372}, "Se": {"Vzz_1e21_V_per_m2": 9.4, "asymmetry": 0.84}, "S": {"Vzz_1e21_V_per_m2": 5.59, "asymmetry": 0.03, "isotope": "33S", "quadrupole_coupling_size_MHz": 9.39, "highest_NQR_line_MHz": 4.69}}}, "structure": {"cell": {"a": 4.097, "b": 14.015, "c": 10.794}, "sites": [["K", "4c", 0, 0.2436, 0.25], ["Cu", "4c", 0, 0.5289, 0.25], ["Th", "4a", 0, 0, 0], ["Se", "4c", 0, 0.9236, 0.25], ["S", "8f", 0, 0.378, 0.5738]], "relaxed_in": "r²SCAN+rVV10", "starting_structure": "a calculated one from the Open Quantum Materials Database"}, "ground_state": {"method": "r²SCAN+rVV10", "program": "dft", "energy_above_hull_meV_per_atom": 5, "magnetic_order": "none"}, "notes_on_the_results": {"notes": ["By Löwdin's projections, Cu's d orbitals hold 9.77 electrons, and dxy + dx²−y² − (dxz + dyz)/2 − dz² is +0.05, with z along the axis of Vzz. These counts move charge from anions to cations, so they compare only between sites with like neighbours, and to about 0.03 electron. A positive imbalance makes Vzz more positive, but uneven p orbitals, which aren't counted, often outweigh it.", "Where the asymmetry is near 1, Vzz's sign and axis say little."]}, "run_times": {"this_property": ["r²SCAN+rVV10 single point with electric field gradients (12 atoms, 144 k-points): 29 s on 4 vCPUs (Intel Xeon).", "r²SCAN+rVV10 single point (12 atoms, 144 k-points): 58 s on 4 vCPUs (Intel Xeon).", "Together these used 5.8 vCPU-minutes."]}}